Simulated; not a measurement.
{"formula": "BaPtAl4", "space_group": "Pmma", "property": "relaxed structure and formation energy", "method": {"name": "r²SCAN", "program": "dft", "known_error": "On alloys and other crystals with few anions or none in our tests, it missed measured formation enthalpies by 0.05 eV per atom and volumes by 1.5% on average. Its competing phases and elements may have used any of our builds. Put on one zero, their energies agreed within 0.13 meV per atom in nine of ten, but about one magnetic run in fifty ended in another state."}, "notes": ["A learned potential took the relaxation's first steps, and DFT finished it. No distortion of lower symmetry was looked for, except any that an order of spins or orbitals brings, so the crystal may be unstable against one.", "The values with spin–orbit coupling rest on a further run, with no atom moved. All the others leave it out.", "The hull is built from a list of measured and predicted phases of these elements, in the same method. Most of those were relaxed by a learned potential and then loosely by DFT, which in a few left the potential's cell as it was.", "In our tests the cohesive energies of 22 transition metals missed by 0.4 eV per atom on average, and a compound carries its elements' errors in proportion.", "The states at the Fermi level are averaged over about 0.1 eV.", "A label such as Al1 counts that element's sites, in the structure's order.", "The formation energy is relative to bcc Ba, fcc Pt and fcc Al.", "Our list of phases has no other structure of this formula, so none was compared."], "values": {"formation_energy_eV_per_atom": -0.619, "energy_above_hull_meV_per_atom": 54, "cohesive_energy_eV_per_atom": 4.3, "band_gap_eV": 0.0, "states_at_fermi_level_per_eV_per_atom": 0.22, "unenhanced_sommerfeld_coefficient_mJ_per_K2_per_mol_of_atoms": 0.53, "density_g_per_cm3": 5.56, "volume_Å3_per_atom": 21.9, "magnetic_order": "none", "formation_energy_with_spin_orbit_eV_per_atom": -0.616, "band_gap_with_spin_orbit_eV": 0.0, "states_at_fermi_level_with_spin_orbit_per_eV_per_atom": 0.22, "dimensions_of_bonding": 3, "is_polar": false, "nearest_neighbours_Å": {"Pt–Al": 2.38, "Ba–Pt": 3.39}, "neighbours": {"Ba": "1 Pt at 3.39 Å, 12 Al at 3.49 to 3.81 Å and 4 Ba (2 at 4.17 and 2 at 4.21 Å)", "Pt": "8 Al (2 at 2.38, 4 at 2.62 and 2 at 2.75 Å) and 1 Ba at 3.39 Å", "Al1": "2 Pt at 2.38 Å (180° apart), 8 Al (4 at 2.91 and 4 at 2.92 Å) and 2 Ba at 3.81 Å", "Al2": "2 Pt at 2.75 Å, 8 Al (2 at 2.85, 4 at 2.91 and 2 at 2.93 Å) and 2 Ba at 3.49 Å [distorted cuboctahedron]", "Al3": "2 Pt at 2.62 Å, 5 Al at 2.85 to 2.93 Å and 4 Ba (2 at 3.50 and 2 at 3.73 Å)"}, "lowest_mixture_of_other_formulas": [{"formula": "BaPt2Al5", "space_group": "Immm", "share_of_atoms": 0.667, "formation_energy_eV_per_atom": -0.866, "structure_is_from": "OQMD"}, {"formula": "BaAl4", "space_group": "I4/mmm", "share_of_atoms": 0.218, "formation_energy_eV_per_atom": -0.28, "structure_is_from": "the Materials Project"}, {"formula": "Ba21Al40", "space_group": "P31m", "share_of_atoms": 0.116, "formation_energy_eV_per_atom": -0.298, "structure_is_from": "the Materials Project"}], "energy_above_that_mixture_meV_per_atom": 54}, "structure": {"cell": {"a": 7.901, "b": 4.166, "c": 7.984}, "sites": [["Ba", "2e", 0.25, 0, 0.4088], ["Pt", "2e", 0.25, 0, 0.8328], ["Al", "2a", 0, 0, 0], ["Al", "2f", 0.25, 0.5, 0.0584], ["Al", "4j", 0.0666, 0.5, 0.7517]], "relaxed_in": "r²SCAN", "before_relaxation": {"source": "a calculated one from the Alexandria database", "space_group": "Pmma", "cell": {"a": 7.929, "b": 4.187, "c": 7.969}, "sites": [["Ba", "2e", 0.25, 0, 0.4047], ["Pt", "2e", 0.25, 0, 0.8291], ["Al", "2a", 0, 0, 0], ["Al", "2f", 0.25, 0.5, 0.0585], ["Al", "4j", 0.0649, 0.5, 0.7461]]}}, "notes_on_the_results": {"notes": ["No moments survive from a start with parallel spins.", "Its electrons could fill whole bands, but these overlap the next by at least 1.43 eV."]}, "run_times": {"relaxation_and_ground_state": ["The learned potential PET-MAD, first guess at the structure, which DFT may not use (12 atoms): 19 s on 4 vCPUs (Intel Xeon).", "r²SCAN single point, 3 runs (12 atoms): from 11 s (144 k-points, light settings) to 20 s (144 k-points, spin-polarised, light settings) on 4 vCPUs (AMD EPYC), summing to 43 s.", "r²SCAN single point (12 atoms, 350 k-points): 9 s on 16 vCPUs (AMD EPYC).", "r²SCAN relaxation, 2 runs (12 atoms): 9 s (160 k-points, 5 steps) and 15 s (350 k-points, 4 steps) on 16 vCPUs (AMD EPYC).", "r²SCAN single point with band energies (12 atoms, 200 k-points, bands at 174 k-points): 11 s on 16 vCPUs (AMD EPYC).", "r²SCAN single point with density of states (12 atoms, 72 k-points, 576-point k-mesh for the density of states): 11 s on 16 vCPUs (AMD EPYC).", "r²SCAN+SOC single point with density of states (12 atoms, 72 k-points, 576-point k-mesh for the density of states): 14 s on 16 vCPUs (AMD EPYC).", "Together these used 23 vCPU-minutes."]}}